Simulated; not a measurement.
{"material": "amorphous HfAl₂O₅", "defect": "Fe in place of Al", "method": "These results are calculated by density functional theory, in the hybrid HSE06 unless a key names another functional. The film is modelled by 6 periodic cells, with no surface, which were chosen from 8 for a low energy and a wide gap. First the learned potential PET-MAD-S 1.6 quenched them from the melt at about 70 K/ps, with springs to keep hot anions from pairing. r²SCAN then aged each by keeping whichever of over 100 local disturbances lowered it, and r²SCAN+rVV10 relaxed it to zero stress. Plain r²SCAN then relaxed its atoms once more. Each site is a random Al atom of a cell. The film only relaxes about the defect, and isn't melted or annealed with it, so an impurity that was there during growth may be bonded otherwise. Our plane-wave PAW DFT code relaxed each charge at fixed volume and spin, first in r²SCAN (500 eV) from distorted starts and from the neighbouring charges' structures, and then in HSE06 (450 eV) from the best of those, at the k-point (¼, ¼, ¼), with Γ too for the band edges. Spin–orbit coupling and zero-point motion are left out. Charged cells have Kumagai and Oba's correction, and vertical levels that of Gake et al., both in our own code, with the film's dielectric constants from perturbation theory in r²SCAN, at Γ in one to three of its cells.", "known_error": "In our tests, mostly on vacancies, H and main-group guests in oxides and nitrides, a site's thermodynamic level in HSE06 moved by 0.05 eV in VASP at the same structures (root mean square), by 0.2 in a cell four times as large, and by 0.2 with 60% more starts, which moved a mean of six sites by 0.1. Most hardly moved, and a few by 1 eV or more. Those starts moved HSE06's vertical levels by 0.4 eV, and formation energies in both HSE06 and r²SCAN by 0.2, apart from two sites in Si₃N₄. Where we compared them, HSE06's gaps of such cells lay from about 1.5 eV under measured ones (SiO₂ and AlN) to about 1 over (Nb₂O₅), so whether a level near an edge is in a real film's gap isn't settled.", "check_against_measurements": "In HSE06, eleven vertical levels in amorphous oxides were 0.9 eV from measured absorption, photoemission and detrapping energies (root mean square), which misses our bar of 0.6, though an absorption also has the attraction that these leave out. The error in a change was 1.2 eV, against 2.1 for predicting none. HSE06's thermodynamic levels in two silicate glasses failed against redox potentials in melts: under 80% of pairs were in order, and changes were worse than predicting none. A melt compensates each charge and these cells don't, and the errors follow the defect's charge, by about 1 eV for each unit.", "definitions": "A level is the Fermi level at which two relaxed charges are equal in energy, whatever barrier lies between them. A vertical level keeps the atoms of its first charge, and has no attraction between electron and hole. Each method's edges are its own highest filled and lowest empty levels of the same cell with nothing added. They can be tail states, and they and the film's own traps can lie on the miscoordinated atoms that a fast quench leaves. U is the level at which a charge gains an electron less that at which it loses one. It is given only at sites where every carrier is on or beside the defect, and the spin on the Fe changes in both steps with no bond between anions made or broken, so its mean needn't be the difference of the mean levels. A carrier counts as spread if under about half of it lies in a sphere of 15 atoms' volume. So small a cell can't hold a shallow, hydrogen-like state. A state with no unpaired electron is spin-restricted. Each method has its own state of each charge, which is the lowest that it found, except that one with a spread carrier has to be 0.7 eV lower to count, and one with a carrier trapped elsewhere 0.5 eV. Charges that weren't tried can be lower, as the film itself can trap further carriers. A bond is any contact within 0.45 Å of the covalent radii's sum that no third atom bridges at over 80°. Formation energies have the Fermi level at the method's own valence edge, and exchange atoms with bcc Fe and fcc Al. They leave out what the glass itself gained, where undoing the defect shows a gain. If the Fe held all the change, its formal valence would be the charge plus 3. An atom's spin or share is that in its Voronoi cell.", "charges_tried": ["+1", "0", "−1", "−2"], "site": "2 of 6", "place_angstrom": [9.43, 2.27, 7.7], "bonds_of_the_Al_that_was_there_in_r2scan": "O at 1.73, O at 1.75, O at 1.76, O at 1.77 Å", "the_host_cells_atoms_by_number_of_bonds_in_r2scan": {"Al": {"4": 13, "5": 8, "6": 7}, "Hf": {"6": 6, "7": 7, "8": 1}, "O": {"2": 2, "3": 49, "4": 19}}, "structure_before_relaxing_made_from_the_r2scan_host": {"lattice_angstrom": [[10.732, -0.236, -0.228], [-0.23, 10.615, 0.02], [-0.227, 0.023, 10.949]], "positions_angstrom": {"Al1": [4.7, 9.43, 9.65], "Al2": [2.92, 1.14, 8.83], "Al3": [5.49, 3.4, 0.52], "Al4": [5.31, 6.59, 3.25], "Al5": [2.24, 4.52, 8.93], "Al6": [5.73, 9.26, 7.14], "Al7": [6.22, 8.2, 0.74], "Al8": [2.58, 7.55, 4.81], "Al9": [5.25, 9.54, 4.17], "Al10": [9.05, 7.23, 0.06], "Al11": [7.95, 2.32, 3.15], "Al12": [4.5, 2.11, 3.25], "Al13": [7.86, 7.38, 3.32], "Al14": [5.04, 6.18, 6.59], "Al15": [5.91, 1.43, 9.15], "Al16": [-0.6, 1.37, 5.15], "Al17": [4.65, 0.27, 1.13], "Al18": [2.67, 4.89, 3.55], "Al19": [5.08, 3.78, 8.22], "Al20": [10.55, 3.86, 3.59], "Al21": [0.62, 2.43, 10.45], "Al22": [8.09, 4.91, 1.52], "Al23": [1.06, 1.83, 2.57], "Al24": [8.66, 4.99, 9.36], "Al25": [5.43, 4.01, 4.84], "Al26": [6.66, 6.83, 8.88], "Al27": [0.74, 5.28, 6.14], "Hf28": [8.53, -0.19, 9.1], "Hf29": [0.55, 10.45, 7.16], "Hf30": [2.9, 3.01, 6.3], "Hf31": [6.69, 1.67, 5.87], "Hf32": [3.79, 6.57, 0.07], "Hf33": [2.6, 7.97, 8.03], "Hf34": [10.46, 7.96, 4.89], "Hf35": [9.47, 9.7, 1.72], "Hf36": [1.23, 9.52, 10.48], "Hf37": [2.37, 10.08, 3.18], "Hf38": [0.43, 5.35, 0.76], "Hf39": [8.85, 2.06, 0.38], "Hf40": [9.8, 7.6, 8.19], "Hf41": [8.47, 5.2, 6.17], "O42": [7.37, 1.32, 10.04], "O43": [5.61, 3.12, 9.79], "O44": [8.56, 1.0, 2.12], "O45": [9.34, 3.96, -0.15], "O46": [6.26, 10.12, 8.63], "O47": [1.96, 6.53, 0.77], "O48": [9.52, 6.05, 1.44], "O49": [4.96, 7.33, 1.59], "O50": [9.13, 8.64, 3.42], "O51": [10.24, 9.81, 8.72], "O52": [1.07, 6.51, 4.94], "O53": [5.51, 7.72, 10.0], "O54": [2.69, 1.59, 3.19], "O55": [4.2, 3.96, 3.42], "O56": [10.38, 6.22, 6.79], "O57": [1.9, 4.11, 4.96], "O58": [4.45, 4.78, 0.48], "O59": [4.18, 9.16, 7.9], "O60": [0.35, -0.11, 5.1], "O61": [10.02, 4.21, 5.24], "O62": [8.95, 3.92, 7.9], "O63": [4.89, 0.15, 2.99], "O64": [1.16, 4.1, 10.24], "O65": [5.64, 5.45, 8.22], "O66": [8.44, 1.53, 4.71], "O67": [5.61, 9.82, 0.44], "O68": [3.46, 6.46, 3.61], "O69": [-0.24, 8.7, 0.62], "O70": [7.01, 5.95, 2.56], "O71": [1.09, 4.65, 2.64], "O72": [3.33, 3.12, 8.55], "O73": [2.4, 1.25, 7.08], "O74": [1.44, 8.68, 6.45], "O75": [8.18, 8.29, 9.41], "O76": [8.15, 6.2, 7.97], "O77": [7.16, 3.35, 1.19], "O78": [6.3, 2.51, 3.73], "O79": [7.91, 8.2, 1.21], "O80": [7.03, 3.76, 5.82], "O81": [9.57, 8.8, 6.56], "O82": [0.73, 0.12, 2.37], "O83": [0.29, 2.5, 1.15], "O84": [4.73, 2.02, 1.36], "O85": [9.45, 0.06, -0.01], "O86": [5.92, 10.25, 5.67], "O87": [3.42, 6.95, 6.39], "O88": [2.99, 6.09, 9.05], "O89": [5.65, 2.14, 7.56], "O90": [9.93, 6.18, 9.88], "O91": [-0.16, 1.77, 6.82], "O92": [1.49, 4.33, 7.38], "O93": [4.53, 2.18, 5.2], "O94": [6.24, 8.18, 3.67], "O95": [9.89, 1.83, 9.33], "O96": [4.4, 0.63, 9.7], "O97": [8.98, 3.76, 2.75], "O98": [2.82, 10.04, 1.22], "O99": [1.99, 10.06, 8.61], "O100": [8.11, 1.12, 7.39], "O101": [6.15, 7.59, 7.14], "O102": [7.46, 5.95, 10.43], "O103": [1.76, 1.18, 10.21], "O104": [3.13, 8.56, 10.18], "O105": [1.31, 8.53, 3.74], "O106": [0.9, 7.92, 9.18], "O107": [0.13, 2.37, 3.92], "O108": [3.63, 9.02, 4.52], "O109": [5.69, 5.81, 4.9], "O110": [8.69, 6.62, 4.74], "O111": [4.43, 4.34, 6.48], "Fe112": [9.43, 2.27, 7.7]}}, "gap_in_hse06_ev": 5.89, "gap_in_r2scan_ev": 4.81, "levels": [{"charges": "+1/0", "above_valence_edge_in_hse06_ev": 0.82, "below_conduction_edge_in_hse06_ev": 5.06, "above_valence_edge_in_r2scan_ev": 0.67}, {"charges": "0/−1", "above_valence_edge_in_hse06_ev": 3.38, "below_conduction_edge_in_hse06_ev": 2.51, "above_valence_edge_in_r2scan_ev": 2.81}, {"charges": "−1/−2", "above_valence_edge_in_hse06_ev": 5.37, "below_conduction_edge_in_hse06_ev": 0.51, "above_valence_edge_in_r2scan_ev": 4.23}], "vertical_levels": [{"from_charge": "+1", "to_charge": "0", "above_valence_edge_in_hse06_ev": 2.19, "below_conduction_edge_in_hse06_ev": 3.7}, {"from_charge": "0", "to_charge": "+1", "above_valence_edge_in_hse06_ev": -0.24, "below_conduction_edge_in_hse06_ev": 6.13, "notes_on_hse06": ["Here it lies within the valence band."]}, {"from_charge": "0", "to_charge": "−1", "above_valence_edge_in_hse06_ev": 4.68, "below_conduction_edge_in_hse06_ev": 1.21}, {"from_charge": "−1", "to_charge": "0", "above_valence_edge_in_hse06_ev": 2.06, "below_conduction_edge_in_hse06_ev": 3.83}, {"from_charge": "−2", "to_charge": "−1", "above_valence_edge_in_hse06_ev": 3.67, "below_conduction_edge_in_hse06_ev": 2.21}], "u_by_charge_in_hse06_ev": {"0": 2.56, "−1": 2.0}, "states_in_hse06": [{"charge": "+1", "unpaired_electrons": 4, "carriers": "on or beside the defect", "lowest_of_the_charges_tried_at_fermi_levels": "below 0.82 eV", "formation_energy_in_r2scan_ev": 3.79, "correction_included_in_hse06_ev": 0.22, "bonds_of_the_added_Fe": "O at 1.74, O at 1.76, O at 1.77, O at 1.81 Å", "atoms_with_most_spin": [{"atom": "Fe112", "spin": 3.46}, {"atom": "O95", "spin": 0.2, "from_the_added_atom_angstrom": 1.8, "bonds": "Al at 1.76, Fe at 1.81, Hf at 2.48, Hf at 2.51 Å"}, {"atom": "O100", "spin": 0.13, "from_the_added_atom_angstrom": 1.8, "bonds": "Fe at 1.77, Hf at 2.25, Hf at 2.27 Å"}], "other_minima": [{"uncorrected_energy_over_this_in_hse06_ev": 0.16, "unpaired_electrons": 6, "carriers": "some trapped elsewhere in the film"}], "unpaired_electrons_tried_in_either_method": [0, 2, 4, 6], "starts": {"HSE06": 2, "r²SCAN": 14}, "largest_force_ev_per_angstrom": 0.048, "relaxed_positions_of_atoms_that_moved_over_0.15_angstrom": {"O62": [8.73, 3.87, 7.99]}}, {"charge": "0", "unpaired_electrons": 5, "carriers": "on or beside the defect", "lowest_of_the_charges_tried_at_fermi_levels": "above 0.82 eV and below 3.38 eV", "formation_energy_in_r2scan_ev": 4.46, "bonds_of_the_added_Fe": "O at 1.82, O at 1.85, O at 1.85, O at 1.88 Å", "atoms_with_most_spin": [{"atom": "Fe112", "spin": 4.2}, {"atom": "O100", "spin": 0.2, "from_the_added_atom_angstrom": 1.9, "bonds": "Fe at 1.88, Hf at 2.16, Hf at 2.17 Å"}, {"atom": "O95", "spin": 0.19, "from_the_added_atom_angstrom": 1.9, "bonds": "Al at 1.75, Fe at 1.85, Hf at 2.34, Hf at 2.45 Å"}, {"atom": "O62", "spin": 0.17, "from_the_added_atom_angstrom": 1.8, "bonds": "Al at 1.80, Fe at 1.82, Hf at 2.17 Å"}], "unpaired_electrons_tried_in_either_method": [1, 3, 5], "starts": {"HSE06": 1, "r²SCAN": 12}, "largest_force_ev_per_angstrom": 0.033}, {"charge": "−1", "unpaired_electrons": 4, "carriers": "on or beside the defect", "lowest_of_the_charges_tried_at_fermi_levels": "above 3.38 eV and below 5.37 eV", "formation_energy_in_r2scan_ev": 7.27, "correction_included_in_hse06_ev": 0.04, "bonds_of_the_added_Fe": "O at 1.86, O at 1.88, O at 2.00, O at 2.08 Å", "atoms_with_most_spin": [{"atom": "Fe112", "spin": 3.63}], "unpaired_electrons_tried_in_either_method": [0, 2, 4], "starts": {"HSE06": 1, "r²SCAN": 15}, "largest_force_ev_per_angstrom": 0.01, "relaxed_positions_of_atoms_that_moved_over_0.15_angstrom": {"O60": [0.42, -0.2, 5.0], "O62": [8.77, 4.04, 7.99], "O91": [-0.03, 1.62, 6.68], "O100": [8.12, 0.95, 7.3], "Fe112": [9.57, 2.42, 7.53]}}, {"charge": "−2", "unpaired_electrons": 3, "carriers": "on or beside the defect", "lowest_of_the_charges_tried_at_fermi_levels": "above 5.37 eV", "formation_energy_in_r2scan_ev": 11.5, "correction_included_in_hse06_ev": 0.34, "bonds_of_the_added_Fe": "O at 1.87, O at 1.92, O at 2.05, O at 2.06 Å", "atoms_with_most_spin": [{"atom": "Fe112", "spin": 3.25}, {"atom": "Hf31", "spin": -0.15, "from_the_added_atom_angstrom": 2.9, "bonds": "O at 2.03, O at 2.06, O at 2.07, O at 2.11, O at 2.20, O at 2.48, O at 2.79 Å"}, {"atom": "Hf41", "spin": -0.15, "from_the_added_atom_angstrom": 2.9, "bonds": "O at 2.05, O at 2.07, O at 2.08, O at 2.14, O at 2.19, O at 2.25 Å"}], "other_minima": [{"uncorrected_energy_over_this_in_hse06_ev": 0.69, "unpaired_electrons": 5, "carriers": "some trapped elsewhere in the film"}], "unpaired_electrons_tried_in_either_method": [1, 3, 5], "starts": {"HSE06": 2, "r²SCAN": 13}, "largest_force_ev_per_angstrom": 0.035, "relaxed_positions_of_atoms_that_moved_over_0.15_angstrom": {"Al13": [7.79, 7.29, 3.65], "Al24": [8.55, 5.04, 9.5], "Hf31": [6.98, 1.69, 5.97], "Hf41": [8.57, 4.92, 6.38], "O45": [9.29, 4.04, 0.0], "O56": [10.44, 6.0, 6.99], "O62": [8.49, 3.91, 8.19], "O66": [8.5, 1.49, 4.58], "O79": [7.91, 8.33, 1.07], "O91": [-0.08, 1.66, 6.73], "O93": [4.39, 2.28, 5.12], "O100": [8.17, 0.69, 7.28], "O110": [8.71, 6.58, 4.96], "Fe112": [9.32, 2.38, 7.51]}}]}